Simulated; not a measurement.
{"formula": "Rb2CrBr2Cl2", "space_group": "Cmce", "property": "band gap", "method": {"name": "HSE06, without phonons or spin–orbit coupling", "program": "dft", "known_error": "In our tests on 44 magnetic insulators of 3d metals, HSE06 missed the measured gap, mostly an edge of absorption, by 0.7 eV on average, and was usually too wide."}, "notes": ["HSE06's band edges were sought on its k-mesh, at points where the ground state's bands lie at or near their edges, and where its own levels pointed to a narrower gap. So a place that symmetry doesn't fix is usually taken from those bands, and is only rough.", "Excitations within a partly filled d shell can absorb light far below this gap.", "Coordinates of k are in the reciprocal axes of the conventional cell.", "The remaining notes are on the crystal's structure and ground state.", "r²SCAN+U+rVV10 can choose the wrong magnetic order, or give one to a crystal that really has none."], "caution": "The crystal's structure or ground state is in some doubt; see the notes after the results.", "values": {"band_gap_eV": 2.86, "gap_type": "direct", "valence_top_at": "near k = (1, 0.33, 0)", "conduction_bottom_at": "near k = (1, 0.33, 0)", "least_direct_gap_eV": 2.86, "sizes_of_the_largest_moments_within_atomic_spheres_μB": {"Cr": 3.47}}, "structure": {"cell": {"a": 16.485, "b": 7.174, "c": 7.173}, "sites": [["Rb", "8d", 0.3647, 0, 0], ["Cr", "4a", 0, 0, 0], ["Br", "8d", 0.1582, 0, 0], ["Cl", "8f", 0, 0.2352, 0.2352]], "relaxed_in": "r²SCAN+U+rVV10 (U = 1 eV on Cr)", "starting_structure": "a calculated one from the Materials Project"}, "ground_state": {"method": "r²SCAN+U+rVV10", "program": "dft", "energy_above_hull_meV_per_atom": 0, "band_gap_eV": 1.27, "magnetic_order": "ferromagnetic", "kind_of_order_is_decided_in_this_method": false}, "notes_on_the_results": {"notes": ["Both edges belong to the majority spin.", "The remaining notes are on the crystal's structure and ground state.", "An estimate puts this formula's other structure higher. It rests on a stored DFT result in the DFT code's r²SCAN+U, shifted by a fit to the scale of the DFT code's r²SCAN+U+rVV10. Only the shift depends on a structure that a learned potential relaxed.", "The magnetic order is undecided, since the lowest states are too close to rank with confidence.", "The gap depends on the order: in r²SCAN+U+rVV10 and on the same k-points, another state, with opposed spins and no net moment, has a gap that is 0.07 eV wider."]}, "run_times": {"this_property": ["HSE06 single point with band energies (14 atoms, 3×3×3 k-mesh, bands at 9 k-points, spin-polarised): 83 s on 16 vCPUs (Intel Xeon)."]}}